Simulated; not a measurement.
{"formula": "Fe2(OH)3Cl", "space_group": "P2_1/c", "property": "magnetic ground state among collinear orders", "method": {"name": "r²SCAN+U (U = 2.5 eV on Fe)", "program": "dft", "known_error": "On oxides and halides with a U in our tests, it told rightly whether a magnet has a net moment or is an antiferromagnet in 158 of 184, missed measured ordered moments by 0.3 μB on average, and gave an order to 10 of 11 that really have none. Its competing phases and elements may have used any of our builds. Put on one zero, their energies agreed within 0.13 meV per atom in nine of ten, but about one magnetic run in fifty ended in another state."}, "notes": ["The moments are spins alone, and a site's is that within a sphere whose radius is about 0.4 of its atom's shortest bond.", "A label such as Fe2 counts that element's sites, in the structure's order.", "In our tests on oxides, the gap in r²SCAN with a U missed measured ones by 0.5 eV on average, and was about as often too wide as too narrow.", "With a U, an order of the d orbitals can distort a crystal far more than it really does."], "caution": "Some of these results are doubtful; see the notes after them.", "values": {"magnetic_order": "ferrimagnetic", "kind_of_order_is_decided_in_this_method": true, "net_moment_μB_per_formula_unit": 0.0, "site_moments_μB": {"Fe2": 3.44, "Fe1": -3.42, "Fe3": [3.43, -3.43]}, "list_of_orders": [{"order": "spins opposed in all of the Fe–Fe pairs at 3.14 Å, none at 3.16 Å and none at 3.55 Å", "energy_meV_per_magnetic_atom": -4.9}, {"order": "spins opposed in all of the Fe–Fe pairs at 3.14 Å, 1/4 at 3.16 Å and half at 3.55 Å", "energy_meV_per_magnetic_atom": -4.0}, {"order": "the ground state's order (spins opposed in all of the Fe–Fe pairs at 3.14 Å, half at 3.16 Å and all at 3.55 Å)", "energy_meV_per_magnetic_atom": -3.8}, {"order": "spins opposed in half of the Fe–Fe pairs at 3.14 Å, 1/4 at 3.16 Å and none at 3.55 Å", "energy_meV_per_magnetic_atom": -3.7}, {"order": "parallel spins", "energy_meV_per_magnetic_atom": 0}]}, "structure": {"cell": {"a": 6.996, "b": 9.334, "c": 6.311, "beta": 90.49}, "sites": [["Fe", "2a", 0, 0, 0], ["Fe", "2b", 0.5, 0, 0], ["Fe", "4e", 0.2497, 0.247, 0.3073], ["O", "4e", 0.0554, 0.2203, 0.0673], ["O", "4e", 0.2395, 0.0201, 0.8211], ["O", "4e", 0.4508, 0.215, 0.0457], ["H", "4e", 0.0508, 0.714, 0.9229], ["H", "4e", 0.2422, 0.519, 0.1795], ["H", "4e", 0.4428, 0.7197, 0.938], ["Cl", "4e", 0.2569, 0.5355, 0.8131]], "relaxed_in": "r²SCAN+U (U = 2.5 eV on Fe)", "starting_structure": "a measured one from the Crystallography Open Database"}, "ground_state": {"method": "r²SCAN+U", "program": "dft", "energy_above_hull_meV_per_atom": 0}, "notes_on_the_results": {"notes": ["By their coarse meshes of k-points, the list's energies can be several meV off.", "The crystal's relaxation began in space group Pnma with 36 atoms in the primitive cell, and didn't keep that symmetry.", "Its opposed Fe moments are equal, as in an antiferromagnet, and it counts as ferrimagnetic only because no symmetry relates their sites. Spins are opposed in all of the Fe3–Fe3 pairs at 3.16 Å and in half of the Fe2–Fe3 pairs at 3.18 Å.", "This is the lowest state found from 36 collinear starts. The list's distances and energies, per Fe, are from rougher runs with fewer k-points, on the structure to which parallel spins first relaxed. With the two compared states relaxed and with the full k-points, this state lies 3.5 meV per Fe below parallel spins. The order that is lowest in the list ends 1.1 meV per Fe above this one. The list leaves out further states, from −3.7 up.", "Parallel spins gain 11.2 meV per Fe by a distortion that changes the crystal's symmetry, to which an opposed order led, and the comparison allows for that.", "The electrons with a U may settle in several states, and this is the lowest that a search found in this cell. The orbitals with a U have less symmetry than the starting structure, and the atoms were free to follow."]}}